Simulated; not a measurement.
{"formula": "WMo2Te4Se2", "space_group": "P-6m2", "property": "effective masses", "method": {"name": "r²SCAN+rVV10 without spin–orbit coupling or phonons, as the bare bands' conductivity masses, averaged over each edge's carriers at 300 K", "program": "The DFT code and BoltzTraP2 26.3.1", "known_error": "In our tests against HSE06 with spin–orbit coupling, r²SCAN's mean masses were 8% off for the electrons of 12 semiconductors and 13% off for the holes of nine, which were mostly too light."}, "notes": ["A carrier's mass is the harmonic mean over directions.", "The distance to the next band is the least at one k-point, among the states within 0.1 eV of the edge.", "Spin–orbit coupling on its heavy atoms can change the masses markedly.", "Values are capped at 50 mₑ. A heavier mass is only rough, and the interpolation's noise can make it far too light.", "The remaining notes are on the crystal's structure and ground state.", "Without spin–orbit coupling, a narrow gap in r²SCAN+rVV10 of a compound of Sb, Te, Hg or Tl can be too wide as well as too narrow.", "With spin–orbit coupling a gap in r²SCAN+rVV10 is usually too narrow, so it needn't be nearer the real one than the gap without."], "structure": {"cell": {"a": 3.451, "c": 21.523}, "sites": [["W", "1a", 0, 0, 0], ["Mo", "2h", "1/3", "2/3", 0.3167], ["Te", "2g", 0, 0, 0.2317], ["Te", "2g", 0, 0, 0.4017], ["Se", "2h", "1/3", "2/3", 0.0751]], "relaxed_in": "r²SCAN+rVV10", "starting_structure": "a calculated one from the Alexandria database"}, "values": {"electron_mass_mₑ": 0.46, "electron_masses_by_direction_mₑ": {"in the ab plane": 0.31, "along c": "over 50"}, "electron_density_of_states_mass_mₑ": 1.1, "effective_density_of_conduction_states_at_300_K_per_cm3": 3e+19, "conduction_bottom_at": "H", "distance_to_the_next_conduction_band_eV": 0.68, "hole_mass_mₑ": 1.3, "hole_masses_by_direction_mₑ": {"in the ab plane": 0.86, "along c": 28}, "hole_density_of_states_mass_mₑ": 2.6, "effective_density_of_valence_states_at_300_K_per_cm3": 1.1e+20, "valence_top_at": "H", "distance_to_the_next_valence_band_eV": 0.03}, "ground_state": {"method": "r²SCAN+rVV10", "program": "dft", "energy_above_hull_meV_per_atom": 42, "magnetic_order": "none"}, "notes_on_the_results": {"notes": ["Electrons, whose edge lies at H: 0.31 mₑ in the ab plane and over 83000 along c, with a harmonic mean of 0.46. Their density-of-states mass, with all bands and valleys, is 1.12 mₑ. At the edge's own wavevector, the next band lies 0.76 eV higher. Among the states within 0.1 eV of the edge, that vertical distance falls to about 0.68 eV."]}, "run_times": {"this_property": ["r²SCAN+rVV10 single point with band energies, 3 runs (9 atoms, 162 k-points): from 17 s (bands at 1 k-point) to 25 s (bands at 38 k-points) on 4 vCPUs (AMD EPYC), summing to 62 s.", "r²SCAN+rVV10 single point with band energies, 4 runs (9 atoms, 162 k-points): from 15 s (bands at 103 k-points) to 28 s (bands at 320 k-points) on 16 vCPUs (AMD EPYC), summing to 82 s.", "BoltzTraP2, band interpolation and Boltzmann transport (9 atoms, 3 bands, 196 irreducible k-points): 15 s on 4 vCPUs (AMD EPYC).", "Together these used 27 vCPU-minutes."]}}